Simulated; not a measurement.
{"material": "ZnS₀.₄₃₇₅Se₀.₅₆₂₅/Al₀.₂₅Ga₀.₇₅As on GaAs(110)", "family": "junctions between semiconductors of different families", "design": {"substrate": "GaAs", "face": "110", "first": "ZnS0.4375Se0.5625", "second": "Al0.25Ga0.75As"}, "junction": "ZnS₀.₄₃₇₅Se₀.₅₆₂₅/Al₀.₂₅Ga₀.₇₅As on GaAs(110)", "substrate": "GaAs", "face": "110", "method": "VASP. Each layer is strained to the substrate's lattice and relaxed in r²SCAN+rVV10. Its band edges are HSE06's, plus the shift that spin–orbit coupling gives the valence edge in r²SCAN. A superlattice of the two, relaxed in r²SCAN, lines them up. An alloy's conduction edge is the centre of its lowest unfolded valley. Its valence edge comes from the centre of its cell's three top levels, split again by the standard three-band formula, with its parents' calculated splitting under this strain and the cell's own strength of spin–orbit coupling.", "check_against_measurements": {"summary": "Against 14 measured junctions between families, the barrier for holes missed by 0.38 eV on average and by up to 0.75. Ten have germanium or its tin alloy as one side, six of them from one laboratory, and all ten steps came out too large in size. Only two join a III–V to a II–VI, and both came out about 0.2 eV too small. The other two, with silicon and copper chloride, came out 0.6 eV too small, and silicon-rich layers were left out of these rules after that was seen. Ten were measured on (001), where the offset depends on the interface's make-up, and all were calculated on (110). Barriers for electrons missed by 0.34 on average, their changes were no better than predicting none, and the gaps weren't scored.", "properties": {"barrier for holes": {"bar": "missed, with values 0.38 eV off on average against a bar of 0.34, though its error in a change is 0.17 where predicting no change has 0.49", "least_change_taken_as_resolved": "0.65 eV"}}, "failed": {"barrier for electrons": "an error in a change of 0.34 eV, against a bar of 0.17 and 0.33 for predicting no change"}}, "limits": "The atoms are at rest and the interfaces abrupt. Each layer is taken as coherent and uniform, whether or not it could be grown so. This method's gaps are mostly too small, by up to about 0.3 eV in cubic III–V compounds, 0.5 in cubic II–VI ones and 0.9 in ZnO, so it can close a narrow gap that is really open. Real interfaces between families mix and dope each other, which is left out. Against the centre of the top levels in cells of 256 atoms, in r²SCAN without spin–orbit coupling, an alloy's valence edge was mostly within 0.04 eV, but up to 0.12 too low in alloys of very unlike anions, whose highest, partly localised level lay up to 0.18 above it. The small cell also mixes the valleys, so the conduction edge can lie 0.3 eV above the cell's lowest level, and is then uncertain by about 0.1.", "definition": "A barrier is the step in energy that a carrier meets in passing from the first layer into the second, as the mean of the superlattice's two interfaces. For electrons it is the second layer's conduction edge less the first's, and for holes the first layer's valence edge less the second's.", "barriers_eV": {"HSE06": {"electrons": 0.186, "holes": -0.93}, "HSE06 with spin–orbit coupling": {"electrons": 0.186, "holes": -0.989}}, "alignment_as_calculated": "of type II, with electrons in the first layer and holes in the second, whose edges lie 1.44 eV apart, though its smaller barrier is near enough to zero for the method's error to change the type", "first_layer": {"material": "ZnS0.4375Se0.5625", "cell": "one special quasirandom structure of 32 atoms", "unstrained_a_by_Vegards_law_A": 5.526, "mean_strain_in_plane_percent": 2.26, "strain_along_growth_axis_percent": -1.58, "mean_tensile_stress_in_plane_GPa": 3.0, "mean_bond_lengths_A": {"Zn–S": 2.365, "Zn–Se": 2.459}, "band_gap_eV": {"HSE06": 2.472, "HSE06 with spin–orbit coupling": 2.427}, "HSE06_valleys_above_conduction_edge_eV": {"Γ": [0.0], "L": [1.16, 1.16, 1.43, 1.43], "X": [1.37, 1.37, 1.34], "Δ": [1.51, 1.51, 1.47]}, "splitting_of_top_two_valence_bands_from_its_parents_under_this_strain_eV": 0.177, "small_cells_own_highest_level_above_the_valence_edge_eV": 0.009, "structure_before_relaxing": {"cell_A": [[7.992, 0.0, 0.0], [0.0, 11.302, 0.0], [0.0, 0.0, 7.711]], "symbols": ["Zn", "S", "Zn", "S", "Zn", "Se", "Zn", "Se", "Zn", "S", "Zn", "S", "Zn", "Se", "Zn", "S", "Zn", "Se", "Zn", "Se", "Zn", "Se", "Zn", "Se", "Zn", "S", "Zn", "S", "Zn", "Se", "Zn", "Se"], "positions_A": [[0.0, 0.0, 0.964], [0.0, 1.413, 2.892], [1.998, 2.826, 2.892], [1.998, 4.238, 0.964], [0.0, 0.0, 4.819], [0.0, 1.413, 6.747], [1.998, 2.826, 6.747], [1.998, 4.238, 4.819], [0.0, 5.651, 0.964], [0.0, 7.064, 2.892], [1.998, 8.476, 2.892], [1.998, 9.889, 0.964], [0.0, 5.651, 4.819], [0.0, 7.064, 6.747], [1.998, 8.476, 6.747], [1.998, 9.889, 4.819], [3.996, 0.0, 0.964], [3.996, 1.413, 2.892], [5.994, 2.826, 2.892], [5.994, 4.238, 0.964], [3.996, 0.0, 4.819], [3.996, 1.413, 6.747], [5.994, 2.826, 6.747], [5.994, 4.238, 4.819], [3.996, 5.651, 0.964], [3.996, 7.064, 2.892], [5.994, 8.476, 2.892], [5.994, 9.889, 0.964], [3.996, 5.651, 4.819], [3.996, 7.064, 6.747], [5.994, 8.476, 6.747], [5.994, 9.889, 4.819]]}, "structure_after_relaxing": {"cell_A": [[7.992, 0.0, 0.0], [0.0, 11.302, 0.0], [0.0, 0.0, 7.691]], "symbols": ["Zn", "S", "Zn", "S", "Zn", "Se", "Zn", "Se", "Zn", "S", "Zn", "S", "Zn", "Se", "Zn", "S", "Zn", "Se", "Zn", "Se", "Zn", "Se", "Zn", "Se", "Zn", "S", "Zn", "S", "Zn", "Se", "Zn", "Se"], "positions_A": [[0.004, -0.086, 1.022], [0.026, 1.388, 2.86], [1.937, 2.792, 2.822], [1.988, 4.271, 0.996], [0.073, -0.02, 4.738], [0.019, 1.393, 6.746], [1.993, 2.873, 6.802], [1.989, 4.27, 4.783], [0.072, 5.651, 1.025], [0.019, 7.119, 2.862], [1.996, 8.461, 2.878], [1.988, 9.888, 0.993], [0.003, 5.718, 4.741], [0.021, 7.113, 6.75], [1.988, 8.579, 6.732], [1.984, 9.882, 4.773], [3.995, -0.14, 0.973], [3.98, 1.402, 2.863], [6.066, 2.724, 2.879], [6.001, 4.278, 0.989], [3.921, -0.077, 4.794], [3.972, 1.393, 6.749], [5.993, 2.804, 6.731], [6.002, 4.273, 4.776], [3.922, 5.643, 1.032], [3.975, 7.119, 2.863], [5.994, 8.399, 2.825], [6.005, 9.889, 0.999], [3.991, 5.707, 4.734], [3.976, 7.115, 6.748], [6.004, 8.515, 6.801], [6.004, 9.893, 4.779]]}}, "second_layer": {"material": "Al0.25Ga0.75As", "cell": "one special quasirandom structure of 32 atoms", "unstrained_a_by_Vegards_law_A": 5.655, "mean_strain_in_plane_percent": -0.07, "strain_along_growth_axis_percent": 0.03, "mean_tensile_stress_in_plane_GPa": -0.1, "mean_bond_lengths_A": {"Al–As": 2.447, "Ga–As": 2.448}, "band_gap_eV": {"HSE06": 1.728, "HSE06 with spin–orbit coupling": 1.624}, "HSE06_valleys_above_conduction_edge_eV": {"Γ": [0.0], "L": [0.25, 0.25, 0.25, 0.26], "X": [0.33, 0.33, 0.32], "Δ": [0.34, 0.34, 0.33]}, "splitting_of_top_two_valence_bands_from_its_parents_under_this_strain_eV": 0.006, "small_cells_own_highest_level_above_the_valence_edge_eV": -0.0, "structure_before_relaxing": {"cell_A": [[7.992, 0.0, 0.0], [0.0, 11.302, 0.0], [0.0, 0.0, 8.001]], "symbols": ["Al", "As", "Al", "As", "Ga", "As", "Ga", "As", "Ga", "As", "Al", "As", "Ga", "As", "Ga", "As", "Ga", "As", "Al", "As", "Ga", "As", "Ga", "As", "Ga", "As", "Ga", "As", "Ga", "As", "Ga", "As"], "positions_A": [[0.0, 0.0, 1.0], [0.0, 1.413, 3.0], [1.998, 2.826, 3.0], [1.998, 4.238, 1.0], [0.0, 0.0, 5.0], [0.0, 1.413, 7.001], [1.998, 2.826, 7.001], [1.998, 4.238, 5.0], [0.0, 5.651, 1.0], [0.0, 7.064, 3.0], [1.998, 8.476, 3.0], [1.998, 9.889, 1.0], [0.0, 5.651, 5.0], [0.0, 7.064, 7.001], [1.998, 8.476, 7.001], [1.998, 9.889, 5.0], [3.996, 0.0, 1.0], [3.996, 1.413, 3.0], [5.994, 2.826, 3.0], [5.994, 4.238, 1.0], [3.996, 0.0, 5.0], [3.996, 1.413, 7.001], [5.994, 2.826, 7.001], [5.994, 4.238, 5.0], [3.996, 5.651, 1.0], [3.996, 7.064, 3.0], [5.994, 8.476, 3.0], [5.994, 9.889, 1.0], [3.996, 5.651, 5.0], [3.996, 7.064, 7.001], [5.994, 8.476, 7.001], [5.994, 9.889, 5.0]]}, "structure_after_relaxing": {"cell_A": [[7.992, 0.0, 0.0], [0.0, 11.302, 0.0], [0.0, 0.0, 8.0]], "symbols": ["Al", "As", "Al", "As", "Ga", "As", "Ga", "As", "Ga", "As", "Al", "As", "Ga", "As", "Ga", "As", "Ga", "As", "Al", "As", "Ga", "As", "Ga", "As", "Ga", "As", "Ga", "As", "Ga", "As", "Ga", "As"], "positions_A": [[0.001, 0.0, 1.0], [0.0, 1.413, 2.999], [1.997, 2.823, 3.001], [1.998, 4.238, 1.001], [-0.0, 0.001, 5.003], [-0.001, 1.414, 7.002], [1.998, 2.829, 6.998], [1.999, 4.239, 4.998], [-0.002, 5.652, 0.997], [0.001, 7.064, 3.0], [2.0, 8.476, 2.999], [1.997, 9.888, 1.0], [-0.002, 5.652, 5.003], [-0.0, 7.067, 7.0], [1.999, 8.477, 7.0], [1.998, 9.887, 4.999], [3.996, -0.003, 0.998], [3.996, 1.413, 3.0], [5.995, 2.823, 3.001], [5.994, 4.236, 1.001], [3.996, -0.001, 5.002], [3.997, 1.415, 7.0], [5.994, 2.83, 6.998], [5.993, 4.238, 4.999], [3.997, 5.653, 0.997], [3.994, 7.062, 3.001], [5.992, 8.473, 3.0], [5.996, 9.888, 0.999], [3.997, 5.652, 5.003], [3.996, 7.065, 6.999], [5.992, 8.475, 7.0], [5.994, 9.887, 5.001]]}}, "superlattice_before_relaxing": {"cell_A": [[7.992, 0.0, 0.0], [0.0, 11.302, 0.0], [0.0, 0.0, 31.382]], "symbols": ["Zn", "S", "Zn", "S", "Zn", "Se", "Zn", "Se", "Zn", "S", "Zn", "S", "Zn", "Se", "Zn", "S", "Zn", "Se", "Zn", "Se", "Zn", "Se", "Zn", "Se", "Zn", "S", "Zn", "S", "Zn", "Se", "Zn", "Se", "Zn", "S", "Zn", "S", "Zn", "Se", "Zn", "Se", "Zn", "S", "Zn", "S", "Zn", "Se", "Zn", "S", "Zn", "Se", "Zn", "Se", "Zn", "Se", "Zn", "Se", "Zn", "S", "Zn", "S", "Zn", "Se", "Zn", "Se", "Al", "As", "Al", "As", "Ga", "As", "Ga", "As", "Ga", "As", "Al", "As", "Ga", "As", "Ga", "As", "Ga", "As", "Al", "As", "Ga", "As", "Ga", "As", "Ga", "As", "Ga", "As", "Ga", "As", "Ga", "As", "Al", "As", "Al", "As", "Ga", "As", "Ga", "As", "Ga", "As", "Al", "As", "Ga", "As", "Ga", "As", "Ga", "As", "Al", "As", "Ga", "As", "Ga", "As", "Ga", "As", "Ga", "As", "Ga", "As", "Ga", "As"], "positions_A": [[0.004, 11.216, 1.022], [0.026, 1.388, 2.86], [1.937, 2.792, 2.822], [1.988, 4.271, 0.996], [0.073, 11.282, 4.738], [0.019, 1.393, 6.746], [1.993, 2.873, 6.802], [1.989, 4.27, 4.783], [0.072, 5.651, 1.025], [0.019, 7.119, 2.862], [1.996, 8.461, 2.878], [1.988, 9.888, 0.993], [0.003, 5.718, 4.741], [0.021, 7.113, 6.75], [1.988, 8.579, 6.732], [1.984, 9.882, 4.773], [3.995, 11.162, 0.973], [3.98, 1.402, 2.863], [6.066, 2.724, 2.879], [6.001, 4.278, 0.989], [3.921, 11.225, 4.794], [3.972, 1.393, 6.749], [5.993, 2.804, 6.731], [6.002, 4.273, 4.776], [3.922, 5.643, 1.032], [3.975, 7.119, 2.863], [5.994, 8.399, 2.825], [6.005, 9.889, 0.999], [3.991, 5.707, 4.734], [3.976, 7.115, 6.748], [6.004, 8.515, 6.801], [6.004, 9.893, 4.779], [0.004, 11.216, 8.713], [0.026, 1.388, 10.551], [1.937, 2.792, 10.513], [1.988, 4.271, 8.687], [0.073, 11.282, 12.429], [0.019, 1.393, 14.437], [1.993, 2.873, 14.494], [1.989, 4.27, 12.474], [0.072, 5.651, 8.717], [0.019, 7.119, 10.553], [1.996, 8.461, 10.569], [1.988, 9.888, 8.684], [0.003, 5.718, 12.432], [0.021, 7.113, 14.441], [1.988, 8.579, 14.423], [1.984, 9.882, 12.464], [3.995, 11.162, 8.664], [3.98, 1.402, 10.554], [6.066, 2.724, 10.57], [6.001, 4.278, 8.68], [3.921, 11.225, 12.485], [3.972, 1.393, 14.44], [5.993, 2.804, 14.422], [6.002, 4.273, 12.467], [3.922, 5.643, 8.723], [3.975, 7.119, 10.554], [5.994, 8.399, 10.516], [6.005, 9.889, 8.691], [3.991, 5.707, 12.425], [3.976, 7.115, 14.44], [6.004, 8.515, 14.492], [6.004, 9.893, 12.471], [0.001, 0.0, 16.382], [0.0, 1.413, 18.381], [1.997, 2.823, 18.384], [1.998, 4.238, 16.384], [7.992, 0.001, 20.385], [7.99, 1.414, 22.384], [1.998, 2.829, 22.38], [1.999, 4.239, 20.38], [7.99, 5.652, 16.379], [0.001, 7.064, 18.382], [2.0, 8.476, 18.381], [1.997, 9.888, 16.382], [7.99, 5.652, 20.385], [7.992, 7.067, 22.382], [1.999, 8.477, 22.382], [1.998, 9.887, 20.382], [3.996, 11.299, 16.381], [3.996, 1.413, 18.382], [5.995, 2.823, 18.384], [5.994, 4.236, 16.383], [3.996, 11.301, 20.384], [3.997, 1.415, 22.382], [5.994, 2.83, 22.38], [5.993, 4.238, 20.381], [3.997, 5.653, 16.379], [3.994, 7.062, 18.383], [5.992, 8.473, 18.382], [5.996, 9.888, 16.381], [3.997, 5.652, 20.385], [3.996, 7.065, 22.381], [5.992, 8.475, 22.383], [5.994, 9.887, 20.383], [0.001, 0.0, 24.382], [0.0, 1.413, 26.381], [1.997, 2.823, 26.383], [1.998, 4.238, 24.384], [7.992, 0.001, 28.385], [7.99, 1.414, 30.384], [1.998, 2.829, 30.38], [1.999, 4.239, 28.38], [7.99, 5.652, 24.379], [0.001, 7.064, 26.382], [2.0, 8.476, 26.381], [1.997, 9.888, 24.382], [7.99, 5.652, 28.385], [7.992, 7.067, 30.382], [1.999, 8.477, 30.382], [1.998, 9.887, 28.382], [3.996, 11.299, 24.381], [3.996, 1.413, 26.382], [5.995, 2.823, 26.384], [5.994, 4.236, 24.383], [3.996, 11.301, 28.384], [3.997, 1.415, 30.382], [5.994, 2.83, 30.38], [5.993, 4.238, 28.381], [3.997, 5.653, 24.379], [3.994, 7.062, 26.383], [5.992, 8.473, 26.382], [5.996, 9.888, 24.381], [3.997, 5.652, 28.385], [3.996, 7.065, 30.381], [5.992, 8.475, 30.382], [5.994, 9.887, 28.383]]}, "superlattice_after_relaxing": {"cell_A": [[7.992, 0.0, 0.0], [0.0, 11.302, 0.0], [0.0, 0.0, 31.382]], "symbols": ["Zn", "S", "Zn", "S", "Zn", "Se", "Zn", "Se", "Zn", "S", "Zn", "S", "Zn", "Se", "Zn", "S", "Zn", "Se", "Zn", "Se", "Zn", "Se", "Zn", "Se", "Zn", "S", "Zn", "S", "Zn", "Se", "Zn", "Se", "Zn", "S", "Zn", "S", "Zn", "Se", "Zn", "Se", "Zn", "S", "Zn", "S", "Zn", "Se", "Zn", "S", "Zn", "Se", "Zn", "Se", "Zn", "Se", "Zn", "Se", "Zn", "S", "Zn", "S", "Zn", "Se", "Zn", "Se", "Al", "As", "Al", "As", "Ga", "As", "Ga", "As", "Ga", "As", "Al", "As", "Ga", "As", "Ga", "As", "Ga", "As", "Al", "As", "Ga", "As", "Ga", "As", "Ga", "As", "Ga", "As", "Ga", "As", "Ga", "As", "Al", "As", "Al", "As", "Ga", "As", "Ga", "As", "Ga", "As", "Al", "As", "Ga", "As", "Ga", "As", "Ga", "As", "Al", "As", "Ga", "As", "Ga", "As", "Ga", "As", "Ga", "As", "Ga", "As", "Ga", "As"], "positions_A": [[0.01, 11.2, 0.938], [0.03, 1.298, 2.851], [1.939, 2.7, 2.791], [1.988, 4.195, 0.958], [0.075, 11.192, 4.722], [0.018, 1.308, 6.726], [1.993, 2.785, 6.764], [1.991, 4.186, 4.744], [0.076, 5.633, 0.946], [0.022, 7.036, 2.848], [1.999, 8.373, 2.858], [1.996, 9.818, 0.968], [0.004, 5.633, 4.718], [0.021, 7.027, 6.727], [1.99, 8.49, 6.706], [1.987, 9.798, 4.749], [4.004, 11.146, 0.875], [3.981, 1.31, 2.84], [6.069, 2.625, 2.856], [6.005, 4.214, 0.979], [3.922, 11.142, 4.771], [3.973, 1.308, 6.728], [5.992, 2.721, 6.705], [6.003, 4.187, 4.744], [3.92, 5.617, 0.959], [3.977, 7.034, 2.85], [5.996, 8.31, 2.793], [6.01, 9.814, 0.954], [3.993, 5.621, 4.713], [3.977, 7.028, 6.726], [6.004, 8.428, 6.763], [6.005, 9.808, 4.742], [0.004, 11.13, 8.688], [0.023, 1.299, 10.533], [1.935, 2.702, 10.474], [1.987, 4.184, 8.648], [0.065, 11.177, 12.403], [0.003, 1.368, 14.389], [2.001, 2.853, 14.475], [1.982, 4.19, 12.416], [0.07, 5.566, 8.691], [0.015, 7.035, 10.531], [1.992, 8.376, 10.533], [1.989, 9.804, 8.652], [-0.006, 5.628, 12.407], [0.005, 7.05, 14.414], [1.991, 8.538, 14.422], [1.982, 9.795, 12.424], [3.997, 11.082, 8.647], [3.977, 1.311, 10.55], [6.064, 2.636, 10.543], [6.0, 4.19, 8.655], [3.921, 11.129, 12.486], [3.982, 1.36, 14.421], [5.977, 2.836, 14.476], [5.999, 4.189, 12.435], [3.922, 5.555, 8.694], [3.971, 7.033, 10.527], [5.989, 8.314, 10.478], [6.005, 9.803, 8.653], [3.989, 5.608, 12.39], [3.98, 7.046, 14.396], [5.989, 8.485, 14.497], [6.0, 9.802, 12.429], [0.001, 0.044, 16.44], [-0.002, 1.508, 18.397], [1.994, 2.919, 18.424], [1.997, 4.288, 16.409], [7.992, 0.091, 20.404], [7.991, 1.5, 22.406], [1.998, 2.917, 22.42], [1.999, 4.326, 20.423], [7.99, 5.67, 16.477], [-0.001, 7.158, 18.413], [1.995, 8.574, 18.397], [1.987, 9.945, 16.385], [7.991, 5.74, 20.414], [7.992, 7.156, 22.407], [1.999, 8.569, 22.409], [1.997, 9.974, 20.407], [3.992, 11.31, 16.499], [3.995, 1.514, 18.42], [5.995, 2.922, 18.418], [5.99, 4.287, 16.4], [3.995, 11.389, 20.414], [3.996, 1.501, 22.408], [5.994, 2.916, 22.41], [5.992, 4.327, 20.417], [3.993, 5.677, 16.469], [3.994, 7.163, 18.408], [5.994, 8.574, 18.418], [6.001, 9.948, 16.409], [3.996, 5.742, 20.41], [3.995, 7.156, 22.405], [5.993, 8.565, 22.421], [5.994, 9.976, 20.425], [0.002, 0.087, 24.403], [0.001, 1.501, 26.398], [1.998, 2.91, 26.419], [1.998, 4.325, 24.421], [7.997, 0.096, 28.404], [8.0, 1.431, 30.438], [2.0, 2.844, 30.37], [2.001, 4.324, 28.425], [7.991, 5.739, 24.398], [0.003, 7.144, 26.401], [2.001, 8.557, 26.412], [1.996, 9.973, 24.415], [7.993, 5.745, 28.41], [8.003, 7.115, 30.422], [1.999, 8.514, 30.358], [2.002, 9.981, 28.407], [3.997, 11.382, 24.399], [3.998, 1.505, 26.386], [5.996, 2.913, 26.404], [5.995, 4.325, 24.407], [3.995, 11.404, 28.384], [3.993, 1.429, 30.418], [5.997, 2.813, 30.327], [5.995, 4.322, 28.407], [3.998, 5.739, 24.4], [3.996, 7.143, 26.405], [5.994, 8.555, 26.42], [5.998, 9.974, 24.42], [3.999, 5.749, 28.418], [3.99, 7.113, 30.437], [5.999, 8.499, 30.364], [5.994, 9.981, 28.418]]}, "run_times": ["r²SCAN+rVV10 relaxation of a strained layer in VASP, 2 runs (32 atoms): 810 to 1,734 s each on 16 vCPUs (AMD EPYC, Intel Xeon).", "r²SCAN and HSE06 levels of a strained layer in VASP, 2 runs (32 atoms): 1,101 to 2,042 s each on 16 vCPUs (AMD EPYC, Intel Xeon).", "r²SCAN levels of a strained layer, without and with spin–orbit coupling, in VASP, 2 runs (32 atoms): 410 to 611 s each on 16 vCPUs (AMD EPYC).", "r²SCAN relaxation of the superlattice in VASP (128 atoms): 3,306 s on 60 vCPUs (AMD EPYC)."]}